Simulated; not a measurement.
{"formula": "Au3SnBi3", "space_group": "R-3", "property": "optical response and colour of a metal", "method": {"name": "r²SCAN+rVV10", "program": "dft", "known_error": "In our tests on 21 metals, its reflectance near 633 nm missed the measured one by 4 percentage points in the median, but by 19 to 28 in copper, TiN and AuAl₂, and in an earlier test by 38 in VN."}, "notes": ["The spectrum is that of independent particles, without local fields or spin–orbit coupling. The free electrons' damping isn't calculated, but taken as 0.1 eV. The transitions between bands are smeared by 0.1 eV, and their lifetimes, which would smooth peaks and dips, are left out.", "A reflectance is a flat surface's at normal incidence, and the colour is that of its mirror reflection in daylight. They and ε are means over polarisations. The film is free-standing and has that mean ε, and the sunlight is AM1.5G. The sphere is far smaller than the wavelength, and a value for a range is a mean over photon energy.", "r²SCAN+rVV10 puts the filled d bands of Au too high, so any transitions from them begin too low, in a true metal by some tenths of an eV.", "The lowest plasmon is taken as the first energy at which ε₁ rises through zero with an ε₂ under 2, or under 5 if that zero is sharp. The strongest peak of energy loss can lie far higher. Over 8 eV ε₁ often grazes zero, so the plasmon can be many eV wide, and another zero could have counted. Its energy hasn't been tested against measurement."], "structure": {"cell": {"a": 8.669, "c": 16.829}, "sites": [["Au", "18f", 0.0171, 0.4305, 0.073], ["Sn", "6c", 0, 0, 0.3125], ["Bi", "18f", 0.0432, 0.7784, 0.0973]], "relaxed_in": "r²SCAN+rVV10", "starting_structure": "a calculated one from the Alexandria database"}, "values": {"unscreened_plasma_energy_of_free_electrons_eV": 3.9, "least_unscreened_plasma_energy_over_polarisations_eV": 3.81, "polarisation_of_plasmon_and_onset": "none, as they are those of the mean ε", "lowest_plasmon_eV": 11.1, "interband_onset_eV": null, "reflectance_percent": {"450 nm": 66, "550 nm": 69, "633 nm": 69, "650 nm": 69}, "permittivity_at_633_nm": {"ε1": -13, "ε2": 29}, "interband_ε2": {"0.5 eV": 122, "0.75 eV": 75, "1 eV": 51, "1.25 eV": 42, "1.5 eV": 40, "2 eV": 28, "3 eV": 13, "5 eV": 4.7}, "plasmonic_quality_−ε1/ε2_at_633_nm": 0.46, "colour_CIELAB": {"L*": 86, "a*": -1, "b*": 3, "C*": 3}, "sunlight_absorbed_by_an_opaque_piece_percent": 31, "daylight_through_a_10_nm_film_percent": 16, "width_of_hyperbolic_range_eV": 0.0, "absorption_of_a_small_sphere_in_water_um2_per_um3": {"400 to 700 nm": 12, "700 to 1350 nm": 3.3}, "mean_interband_ε2_from_800_to_2500_nm": 61}, "ground_state": {"method": "r²SCAN+rVV10", "program": "dft", "energy_above_hull_meV_per_atom": 94, "magnetic_order": "none"}, "notes_on_the_results": {"notes": ["The free electrons' plasma energy is 3.90 eV (3.9 across c and 3.8 along c). With the transitions between bands, the lowest plasmon lies at 11.10 eV, where the mean ε₁ rises through zero and ε₂, with the free electrons' part, is 1.1.", "The mean ε₂ of the transitions between bands is already over 1 at 0.3 eV, the lowest energy that is looked at, so no onset is given. A clear window, in which it stays under 1 just above the plasmon, is looked for only where the plasmon lies under 5 eV.", "At 633 nm, depending on the polarisation, it reflects 70% across c and 65% along c, a contrast of 5 points.", "The absorption of a small sphere of it in water has no strong, clear peak between 0.5 and 5 eV, but rises to 112 μm² per μm³ by 5 eV. The sphere's plasmon needs ε₁ near −3.5 and a small ε₂."]}, "run_times": {"this_property": ["r²SCAN+rVV10 single point with independent-particle optics (14 atoms, 162 k-points, 219 bands, k·p interpolation between the k-points): 29 s on 16 vCPUs (AMD EPYC)."]}}